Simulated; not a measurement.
{"formula": "BaSrCa5", "space_group": "C2/c", "property": "orbital make-up of the electronic states", "method": {"name": "r²SCAN, with Löwdin's projections of the states", "program": "our DFT code", "known_error": "In our tests on 61 crystals, our DFT code and VASP agreed within 0.05 eV on a centre and 1 point on a share nine times in ten, but another choice of orbitals often changes a share by 10 to 60% of itself, and typically moves a centre by 0.1 eV, or by 0.3 for an early metal's d and 0.7 for a metal's p."}, "notes": ["Our DFT code projects the states on free atoms' orbitals, made orthogonal by Löwdin's method, and our own script averages over energy, so counts and shares are approximate."], "caution": "Some of these results are doubtful; see the notes after them.", "values": {"filled_shells": null, "shares_at_the_fermi_level_percent": null}, "structure": {"cell": {"a": 9.6, "b": 11.197, "c": 13.333, "beta": 107.56}, "sites": [["Ba", "4e", 0, 0.233, 0.25], ["Sr", "4c", 0.25, 0.25, 0], ["Ca", "4e", 0, 0.8855, 0.25], ["Ca", "8f", 0.1091, 0.4403, 0.6517], ["Ca", "8f", 0.1778, 0.089, 0.544]], "relaxed_in": "r²SCAN", "starting_structure": "a calculated one from the Alexandria database"}, "ground_state": {"method": "r²SCAN", "program": "our DFT code", "energy_above_hull_meV_per_atom": 70, "magnetic_order": "none", "kind_of_order_is_decided_in_this_method": false}, "notes_on_the_results": {"notes": ["A run for this analysis departs from the ground state's: a moment differs by 0.16 μB. So one of the two isn't converged, or they are in different states. For that reason its figures, which follow, don't count as the crystal's values. Filled states per atom, of the shells that this analysis covers, with their centre, and in brackets their mean energies around the 10% and the 90% mark: Ba 5p, 6.0 electrons at −14.52 eV (−14.56 to −14.48). Energies are from the Fermi level, and states are counted down to −17 eV. A shell may have gaps between its marks, and a little weight in a distant band can pull either one far out.", "A run for this analysis departs from the ground state's: a moment differs by 0.16 μB. So one of the two isn't converged, or they are in different states. For that reason its figures, which follow, don't count as the crystal's values. States at the Fermi level, per eV and per atom of each element: Ba 5d 1.794, Sr 4d 1.321 and Ca 3d 0.766. So the states there are 19% Ba 5d, 14% Sr 4d, 41% Ca 3d and 25% in other orbitals. The d shells of Ba, Sr and Ca are wide enough to take in part of their neighbours' states, so their shares can be too high. All the states, of both spins, per eV and atom: 1.328 at the Fermi level. Below it they average 1.181 over 0.3 eV and 0.838 over 1.5 eV, and above it 1.323 and 1.589. Within 1.5 eV of the Fermi level, and averaged over about 0.1 eV, that density is highest (2.00) at +0.75 eV. It is lowest (0.52) at the lower end of that range.", "The remaining notes are on the crystal's structure and ground state.", "No moments are counted, by the atomic spheres and the net moment, but the run that gives the ground state's energy is spin-polarised, which the real crystal may not be. Its spin density's absolute value adds up to 0.35 μB per atom. Other results here may be for a state without spin. A rougher run with a net moment of 2 μB held in the primitive cell lay 5.0 meV per atom lower, so a state with moments probably lies lower."]}, "run_times": {"this_property": ["Our DFT code, r²SCAN single point with density of states, 4 runs (14 atoms, 600-point k-mesh for the density of states, spin-polarised): from 4.8 min (75 k-points) to 18 min (320 k-points) on 16 vCPUs (AMD EPYC), summing to 43 min.", "Of these, the runs added for the analysis of the shells (methods run: r²SCAN) used 6.4 vCPU-hours.", "Of these, the runs added for the analysis of the Fermi level (methods run: r²SCAN) used 5.2 vCPU-hours.", "A calculation may also rest on runs that weren't added for it."]}}